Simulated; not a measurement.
{"series": "Capture at the levels of N_O–v_O in α-quartz SiO₂", "what_changes": "the charge", "about": "These values are gathered from the members' own records, and the series may have further members that aren't given here. A pair of members is compared in the methods that have both. The methods disagree on it if two put it in opposite orders, each by more than any stated margin, and it's otherwise too close to tell if one is within that margin. Signs are counted likewise. A percentage is null where the mean size is within the margin. Agreement between methods doesn't show that they're right.", "quantities": [{"quantity": "the level above the valence band, in eV"}, {"quantity": "the mean of the two charges' relaxation energies, in eV"}, {"quantity": "the classical barrier to capturing a hole, in eV, where the level is in the gap and the curves give one under 2.5"}]}